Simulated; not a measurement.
{"formula": "Cs2RbLuCl6", "space_group": "Fm-3m", "property": "effective masses", "method": {"name": "r²SCAN+rVV10 without spin–orbit coupling or phonons, as the bare bands' conductivity masses, averaged over each edge's carriers at 300 K", "program": "The DFT code and BoltzTraP2 26.3.1", "known_error": "We have no test on bands as narrow as its holes', whose masses depend strongly on the functional, and whose real carriers often hop as small polarons, while in our tests the electrons' masses of 12 semiconductors were 8% off HSE06's."}, "notes": ["The distance to the next band is the least at one k-point, among the states within 0.1 eV of the edge.", "Spin–orbit coupling splits a degenerate valence top, and in our tests on nine cubic crystals made the holes' density-of-states mass 1.8 times lighter.", "The remaining notes are on the crystal's structure and ground state.", "The gap of a halide in r²SCAN+rVV10 is typically 25 to 35% too narrow, by our tests."], "structure": {"cell": {"a": 11.202}, "sites": [["Cs", "8c", 0.25, 0.25, 0.25], ["Rb", "4a", 0, 0, 0], ["Lu", "4b", 0.5, 0.5, 0.5], ["Cl", "24e", 0.2713, 0, 0]], "relaxed_in": "r²SCAN+rVV10", "starting_structure": "a calculated one from the Materials Project"}, "values": {"electron_mass_mₑ": 0.43, "electron_density_of_states_mass_mₑ": 0.42, "effective_density_of_conduction_states_at_300_K_per_cm3": 6.9e+18, "conduction_bottom_at": "Γ", "distance_to_the_next_conduction_band_eV": 0.24, "hole_mass_mₑ": 3.7, "hole_density_of_states_mass_mₑ": 12, "effective_density_of_valence_states_at_300_K_per_cm3": 1e+21, "valence_top_at": "Γ", "distance_to_the_next_valence_band_eV": 0.0}, "ground_state": {"method": "r²SCAN+rVV10", "program": "dft", "energy_above_hull_meV_per_atom": 33, "magnetic_order": "none"}, "notes_on_the_results": {"notes": ["Three bands meet at the valence top, to within 5 meV."]}, "run_times": {"this_property": ["r²SCAN+rVV10 single point with band energies, 2 runs (10 atoms, 3×3×3 k-mesh): 7 s (bands at 3 k-points) and 10 s (bands at 16 k-points) on 4 vCPUs (Intel Xeon).", "r²SCAN+rVV10 single point with band energies, 4 runs (10 atoms, 3×3×3 k-mesh): from 9 s (bands at 76 k-points) to 25 s (bands at 320 k-points) on 16 vCPUs (Intel Xeon), summing to 70 s.", "BoltzTraP2, band interpolation and Boltzmann transport (10 atoms, 13 bands, 151 irreducible k-points): 8 s on 4 vCPUs (AMD EPYC).", "Together these used 20 vCPU-minutes."]}}